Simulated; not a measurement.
{"formula": "ZnScGaO4", "space_group": "R3m", "property": "second-order optical susceptibility", "method": {"name": "r²SCAN perturbation theory to third order, for the electrons at low frequency with the ions held", "program": "The DFT code, with our own scripts for the figures over directions", "known_error": "In our tests on 17 crystals with gaps over 1.5 eV in r²SCAN, a main entry was typically 15% from the one measured with infrared light and at worst 3 times it, in NaNO₂, and small entries were far rougher."}, "notes": ["The response has local fields but no excitons, and keeps r²SCAN's own gap, which is about 2.9 eV on its k-mesh, though a mesh can miss the band edges.", "d is half of χ⁽²⁾, in Voigt's notation with x along a and z along c. Symmetry, and Kleinman's at low frequency, gives the entries that aren't listed, and all change sign in the inverted crystal.", "A powder's d is Kurtz and Perry's root mean square over orientations, which ignores phase matching. The largest d is a size, without its sign.", "Miller's ratio is the powder's d over the cube of the mean linear susceptibility.", "r²SCAN can make the gap of an oxide of Zn far too narrow and the electrons' response too large, as in our tests it made ZnO's d₃₃ three times what Zu et al. (arXiv:2304.14532) measured.", "The remaining notes are on the crystal's structure and ground state.", "The gap in r²SCAN is typically 20 to 30% too narrow, by our tests."], "structure": {"cell": {"a": 3.271, "c": 25.517}, "sites": [["Zn", "3a", 0, 0, 0], ["Sc", "3a", 0, 0, 0.2169], ["Ga", "3a", 0, 0, 0.4347], ["O", "3a", 0, 0, 0.102], ["O", "3a", 0, 0, 0.3575], ["O", "3a", 0, 0, 0.5113], ["O", "3a", 0, 0, 0.9234]], "relaxed_in": "r²SCAN", "starting_structure": "a calculated one, made by putting other elements into a structure from the Materials Project or the Crystallography Open Database and relaxing it with the learned potential PET-OMat"}, "values": {"powder_d_pm_per_V": 0.92, "largest_d_with_pump_and_harmonic_polarised_alike_pm_per_V": 1.13, "light_polarised_for_that_d": "at θ = 82° from z and φ = −30° from x", "d_pm_per_V": {"d22": -1.09, "d33": -1.07, "d31": -0.15}, "refractive_indices_for_light_polarised": {"across c": 2.021, "along c": 1.99}, "miller_ratio_pm_per_V": 0.033}, "ground_state": {"method": "r²SCAN", "program": "dft", "energy_above_hull_meV_per_atom": 36, "magnetic_order": "none"}, "run_times": {"this_property": ["r²SCAN DFPT Raman tensors and χ⁽²⁾ with their ground state (7 atoms, 121 k-points, further k-points of its own for the field's response): 36 s on 16 vCPUs (Intel Xeon)."]}}